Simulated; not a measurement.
{"formula": "Hf2RuRh", "space_group": "Pmma", "property": "electric field gradients and quadrupole couplings", "method": {"name": "r²SCAN", "program": "dft", "known_error": "In our tests on 74 crystals, 83 quadrupole couplings of various elements lay typically 10% from the measured ones, and within 25% four times in five, though small ones can be far off."}, "notes": ["The gradients are for atoms at rest. Vzz is the tensor's principal value of largest size. A coupling is the size of eQVzz/h, for the isotope's tabulated quadrupole moment Q (Stone, IAEA, INDC(NDS)-0833, 2021). A site's number counts its element's sites in the structure's order.", "Spin–orbit coupling is left out, which can move the gradients at and beside Hf. In our tests it moved some heavy elements' by next to nothing, and Bi's in Bi₂Se₃ by over half."], "caution": "Some of these results are doubtful; see the notes after them.", "values": {"sites": {"Hf1": {"Vzz_1e21_V_per_m2": -2.12, "asymmetry": 0.3, "Vzz_axis": "along a", "isotope": "177Hf", "quadrupole_coupling_size_MHz": 173, "highest_NQR_line_MHz": 36.8}, "Hf2": {"Vzz_1e21_V_per_m2": 2.66, "asymmetry": 0.68, "Vzz_axis": "along a", "isotope": "177Hf", "quadrupole_coupling_size_MHz": 217, "highest_NQR_line_MHz": 44.2}, "Ru": {"Vzz_1e21_V_per_m2": 0.55, "asymmetry": 0.58, "isotope": "101Ru", "quadrupole_coupling_size_MHz": 6.1, "highest_NQR_line_MHz": 1.73}, "Rh": {"Vzz_1e21_V_per_m2": 0.98, "asymmetry": 0.27}}}, "structure": {"cell": {"a": 4.583, "b": 3.243, "c": 9.154}, "sites": [["Hf", "2e", 0.25, 0, 0.1231], ["Hf", "2e", 0.25, 0, 0.6265], ["Ru", "2f", 0.25, 0.5, 0.8741], ["Rh", "2f", 0.25, 0.5, 0.3738]], "relaxed_in": "r²SCAN", "starting_structure": "a calculated one from the Alexandria database"}, "ground_state": {"method": "r²SCAN", "program": "dft", "energy_above_hull_meV_per_atom": 45, "magnetic_order": "none"}, "notes_on_the_results": {"notes": ["At Hf1, a coarser mesh of k-points changes the gradient by 6%.", "At Ru and Rh, a coarser mesh of k-points may change the gradient by up to a quarter, or by 0.04 × 10²¹ V/m² where it is small."]}, "run_times": {"this_property": ["r²SCAN single point with electric field gradients, 2 runs (8 atoms): 36 s (1,300 k-points) and 39 s (2,808 k-points) on 16 vCPUs (Intel Xeon)."]}}